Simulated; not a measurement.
{"formula": "Nb5Si3", "space_group": "I4/mcm", "property": "the formation energy and the cohesive energy", "method": {"name": "the RPA on formation and cohesion, starting from the crystal as relaxed in r²SCAN", "program": "VASP 6.6.1", "as_run": ["VASP calculated the energy by the RPA, with exact exchange, on r²SCAN's orbitals, for the structure that r²SCAN relaxed, and moved no atom."], "by_quantity": ["formation energy, cohesive energy: RPA"], "in_general": "Exact exchange plus correlation in the random-phase approximation (RPA), on r²SCAN's orbitals, for the relaxed crystal, its elements and most free atoms, without vibrations. It takes metals and magnets. In our tests it missed 41 measured formation enthalpies by 0.05 eV per atom on average, and r²SCAN by 0.07. Twelve light insulators' cohesive energies were 0.1 to 0.4 eV per atom below the measurements in Goldzak et al. (2022). VASP gives the exchange and correlation energies. In a second check, our DFT code repeats them for the crystal and most elements, but no free atom. Our own scripts combine and extrapolate runs with several cutoffs, k-meshes, boxes and frozen cores.", "caveats": ["The error is judged from the changes with the k-mesh and from tests against a second program. The cohesive energy's error also has an allowance for the free atoms, which is largest, and partly a guess, for an open d shell. Both errors leave out the RPA's own error.", "The RPA's orbitals, r²SCAN's and not PBEsol's, were chosen here partly because they matched measured energies and volumes slightly better, in tests that may have included this crystal."]}, "notes": ["VASP calculated the energy by the RPA, with exact exchange, on r²SCAN's orbitals, for the structure that r²SCAN relaxed, and moved no atom.", "The exact exchange has a correction for the frozen outer core of Si, from separate runs with and without those shells in the valence.", "The error is judged from the changes with the k-mesh and from tests against a second program. The cohesive energy's error also has an allowance for the free atoms, which is largest, and partly a guess, for an open d shell. Both errors leave out the RPA's own error. Between two forms of one formula the elements cancel, which usually leaves an error of 0.01 to 0.025 eV per atom. The calculations went as far as 27 k-points for Nb₅Si₃, with reduced cutoffs on the finest mesh."], "values": {"formation_energy_by_the_RPA_in_eV_per_atom": -0.69, "cohesive_energy_by_the_RPA_in_eV_per_atom": 6.71}, "structure": {"cell": {"a": 6.586, "c": 11.882}, "sites": [["Nb", "4c", 0, 0, 0], ["Nb", "16l", 0.1665, 0.6665, 0.1487], ["Si", "4a", 0, 0, 0.25], ["Si", "8h", 0.3713, 0.8713, 0]], "relaxed_in": "r²SCAN", "starting_structure": "a measured one from the Crystallography Open Database"}, "notes_on_the_results": {"notes": ["Formation energy by the RPA: −0.69 ± 0.03 eV per atom, from bcc Nb (space group Im-3m) and Si (space group Fd-3m), whose energies were found beforehand. Solid Nb and Si are as r²SCAN+rVV10 relaxed them.", "r²SCAN itself gives a formation energy of −0.738 eV per atom.", "Cohesive energy by the RPA: 6.71 ± 0.17 eV per atom, from free atoms, without zero-point motion. For comparison, it gives 7.0 ± 0.3 for bcc Nb and 4.46 for Si, in eV per atom.", "r²SCAN itself gives a cohesive energy of 6.51 eV per atom. On the same structure as the RPA, exact exchange alone gives 2.2 eV per atom."], "on_the_method": {"uncertainty_of_the_calculation": {"formation energy": "0.03 eV per atom", "cohesive energy": "0.17 eV per atom"}}}, "run_times": {"this_calculation": ["Choice of k-meshes: 1 s on 4 vCPUs (AMD EPYC).", "VASP, r²SCAN ground state (16 atoms, 864 k-points): 18 min on 16 vCPUs (AMD EPYC).", "VASP, RPA@r²SCAN total energy with its ground state (16 atoms, 4 k-points, 460 eV cutoff, all bands, 307 eV response cutoff): 2.6 h on 32 vCPUs (AMD EPYC).", "VASP, EXX@r²SCAN energy with its ground state, 2 runs (16 atoms, 2×2×2 k-mesh): 2.2 to 4.1 min each on 16 vCPUs (AMD EPYC).", "VASP, RPA@r²SCAN total energy at reduced cutoffs with its ground state (16 atoms, 4 k-points, 380 eV cutoff, bands to 219 eV, 149 eV response cutoff): 16 min on 16 vCPUs (AMD EPYC).", "VASP, RPA@r²SCAN total energy at reduced cutoffs with its ground state, 2 runs (16 atoms, 380 eV cutoff, bands to 219 eV, 149 eV response cutoff): 52 min (16 k-points) and 55 min (3×3×3 k-mesh) on 32 vCPUs.", "Together these used 151 vCPU-hours."]}}